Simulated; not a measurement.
{"material": "amorphous SiO₂/largely crystalline HfO₂ with an oxide layer of 50% Ga and 50% Gd", "family": "dipole layers between amorphous silica and largely crystalline hafnia", "design": {"dopant": "Ga", "codopant": "Gd", "share": 50}, "added_cations_1e14_per_cm2": {"Ga": 3.63, "Gd": 3.63}, "method": "Learned potentials made this structure. NEP89 quenched the two films, and PET-MAD relaxed them, and then, with every mass set to 25 u, melted the middle of the stack at 5000 K, held it at 3200 K for 4.5 ps, cooled it to 1400 K in 9 ps and then to 100 K, and relaxed it. r²SCAN in VASP at 420 eV (PAW, Γ point, dipole correction) then relaxed it for up to 12 steps, towards 0.12 eV/Å. Atoms tagged 0 stayed where the potentials put them, and those tagged 2 moved as one body. A threshold shift is the vacuum step of a blank, which is the same stack with a layer of HfO₂, less this stack's. The learned potential is poor for open 4f shells, so it melted Y in place of Gd, and only the DFT relaxation tells the two apart. There Gd is trivalent, with its 4f electrons held in the core, so their levels are left out of the gap. Our DFT code has no PAW file of Eu, Gd or Yb with 4f in the core, so VASP calculated these cells. The undoped ones are our DFT code's.", "check_against_measurements": "This method missed its check: for six elements, differences between mean shifts were 0.32 V off, where 0.25 was allowed and predicting no change gives 0.44. That supports a large change's direction, and not its size. The other quantities are unchecked. No measured shift was compared for Ga. Measured with Gd alone, in other stacks: about −0.35 V from a cap of unknown dose, though +0.11 V without the gate's silicon overlayer (Caraveo-Frescas et al., Applied Physics Letters, 2012).", "limits": "There is no silicon channel, gate metal or fixed charge, and the layer was put at the interface by hand. The potentials have no explicit long-range electrostatics. PET-MAD's energies favour large dipoles more than r²SCAN's do, so it probably exaggerates differences between layers. The slab's free faces can set its gap. The melt's height is fixed by an assumed volume for each oxide, which the added thickness mostly repeats.", "note": "This is one small glass. Its step scatters from glass to glass by 0.6 to 1.2 V, depending on the layer, so only the mean of many is a prediction. A state's shares are of its weight inside VASP's PAW spheres, and another division would give other shares.", "zero_of_the_shifts": "The blank only adds HfO₂ to HfO₂, which should shift nothing, yet its vacuum step lies 0.26 ± 0.05 V from that of the stack with no layer, for an unknown cause. So the zero of these shifts is unsure by about that much, and those from the blank were mostly more negative than the measured ones. This layer's mean shift is negative from the blank and positive from the stack with no layer, so the calculation doesn't show which way it moves a threshold.", "threshold_shift_of_all_cells_V": {"mean": -0.247, "standard_error": 0.072, "cells": 127, "mean_from_the_stack_with_no_layer": 0.017}, "r2SCAN": {"vacuum_step_hafnia_less_silica_eV": -1.048, "slab_gap_eV": 3.679, "highest_filled_state_shares": {"Si": 0.0, "O": 0.89, "Hf": 0.05, "Ga": 0.01, "Gd": 0.05}, "lowest_empty_state_shares": {"Si": 0.03, "O": 0.25, "Hf": 0.2, "Ga": 0.15, "Gd": 0.38}, "threshold_shift_V": -0.495, "largest_force_left_eV_per_angstrom": 0.101, "dopants": {"Ga": {"effective_coordination_number": 3.73, "oxygen_bond_angstrom": 1.849, "share_of_its_oxygens_on_Si": 0.46, "share_of_its_oxygens_on_Hf": 0.31}, "Gd": {"effective_coordination_number": 5.01, "oxygen_bond_angstrom": 2.302, "share_of_its_oxygens_on_Si": 0.4, "share_of_its_oxygens_on_Hf": 0.65}}, "Si_O_Si_bridges": 40, "oxygens_on_one_Si": 16, "O_O_bonds": 0}, "structure_from_the_learned_potentials": {"cell_angstrom": [10.5, 10.5, 29.0], "elements": "Si O Si Si Si O O O O Si O O Si O O O O O Si O O Si O O Si Si O Si O Si O O O O Si O O Si O Si O O O Si Si O Si Si Si O Si O O O Si O O O O O O O O Si O O O O O Si O O Hf O Hf O O O O O O Hf O O O Hf Hf O Hf O O Hf Hf Hf O O Hf O Hf O O Hf Hf Hf O Hf O O O Hf O O Hf Hf Hf O O O O O O Hf O O Hf O O O O O O O O O O Hf O O Hf Hf O O O O O O Ga O O O Gd Gd Ga O O O Ga Ga O O Gd Gd O O", "tags": "00001001110001000001110011011001110110111000011011000011100110111100100022121212221221212222211121112112212222112212212112211122222111111211111111111111111111111111", "positions_angstrom": [[8.664, 9.329, 6.265], [10.185, 8.838, 6.204], [7.684, 6.596, 6.118], [7.259, 2.282, 8.544], [8.45, 9.052, 15.148], [2.057, 10.131, 6.186], [5.978, 1.662, 7.75], [2.377, 5.664, 11.115], [4.525, 10.193, 14.077], [2.746, 2.357, 9.151], [9.453, 3.037, 5.271], [3.985, 9.291, 7.661], [4.941, 5.082, 6.291], [9.729, 9.753, 9.681], [10.035, 4.465, 7.52], [1.264, 8.725, 8.25], [8.048, 9.364, 7.785], [1.68, 3.224, 8.317], [7.469, 8.053, 8.584], [8.794, 7.849, 14.089], [3.561, 7.558, 9.812], [1.275, 0.816, 11.376], [6.226, 5.941, 5.775], [8.746, 0.332, 5.654], [5.175, 4.394, 9.272], [3.771, 6.46, 11.034], [8.416, 2.32, 7.428], [6.682, 9.093, 11.021], [4.08, 3.215, 9.416], [5.539, 1.998, 6.204], [4.389, 0.881, 5.934], [0.132, 5.79, 12.519], [0.481, 7.526, 10.52], [7.698, 10.367, 11.427], [3.386, 0.126, 6.975], [2.062, 1.961, 10.546], [0.291, 4.972, 9.903], [2.026, 5.938, 6.138], [6.328, 8.567, 12.462], [8.111, 3.447, 15.067], [6.654, 3.671, 9.197], [6.88, 1.986, 5.281], [7.811, 8.13, 5.516], [4.512, 8.522, 8.962], [0.859, 4.606, 8.434], [3.809, 10.186, 17.673], [4.552, 3.648, 16.597], [1.22, 8.806, 6.628], [0.796, 6.013, 11.036], [4.959, 5.449, 10.517], [9.922, 4.499, 5.891], [8.8, 5.603, 5.496], [1.813, 5.718, 7.739], [5.887, 7.891, 8.444], [8.958, 0.435, 10.491], [0.838, 5.954, 15.045], [7.288, 10.143, 14.77], [4.932, 5.23, 7.895], [3.539, 5.602, 5.673], [1.608, 9.905, 10.616], [3.27, 3.824, 17.617], [0.9, 5.006, 5.375], [5.315, 9.483, 10.174], [0.656, 8.939, 9.742], [8.045, 1.499, 9.7], [7.529, 8.238, 16.353], [4.967, 3.49, 5.98], [1.839, 7.519, 5.885], [9.85, 9.658, 15.667], [8.409, 1.913, 5.857], [7.998, 6.759, 7.732], [3.024, 1.074, 8.219], [6.262, 5.199, 22.203], [7.374, 3.449, 21.913], [4.817, 10.484, 19.452], [10.096, 10.447, 21.715], [4.739, 5.07, 15.825], [7.705, 1.7, 23.727], [1.969, 0.807, 15.488], [4.896, 1.696, 23.679], [10.094, 3.442, 21.711], [3.598, 10.446, 23.302], [1.36, 8.362, 13.842], [2.126, 10.446, 21.91], [7.376, 10.451, 21.913], [2.242, 8.613, 18.215], [1.011, 1.696, 22.192], [5.823, 5.179, 20.087], [1.012, 8.696, 22.195], [2.454, 8.697, 23.724], [2.453, 1.699, 23.718], [8.85, 3.446, 23.3], [1.012, 5.195, 22.193], [10.04, 3.264, 19.549], [0.829, 1.72, 20.135], [5.064, 7.682, 15.044], [6.263, 8.7, 22.201], [5.836, 7.022, 17.86], [9.993, 7.106, 19.614], [8.345, 6.676, 18.73], [4.846, 10.449, 21.719], [4.634, 6.79, 19.552], [1.886, 5.216, 18.433], [8.85, 10.449, 23.302], [7.707, 5.197, 23.729], [3.093, 1.838, 13.954], [10.148, 1.697, 23.671], [4.897, 5.198, 23.677], [2.125, 6.946, 21.911], [6.26, 1.7, 22.202], [6.088, 1.804, 19.999], [2.203, 3.611, 13.977], [3.599, 6.945, 23.303], [3.596, 3.446, 23.302], [10.366, 10.486, 19.603], [10.093, 6.945, 21.711], [4.896, 8.696, 23.674], [3.255, 6.704, 17.842], [2.453, 5.196, 23.723], [4.246, 2.276, 15.805], [5.667, 3.392, 17.788], [8.852, 6.947, 23.303], [7.706, 8.703, 23.728], [0.798, 6.968, 18.112], [4.626, 3.478, 19.641], [3.278, 5.117, 19.884], [4.845, 6.947, 21.718], [10.148, 5.194, 23.668], [4.845, 3.447, 21.719], [2.125, 3.448, 21.906], [10.148, 8.692, 23.671], [8.983, 9.016, 19.429], [0.918, 8.665, 20.074], [6.103, 8.591, 20.038], [3.632, 1.688, 19.368], [7.365, 8.386, 18.478], [0.477, 5.195, 20.013], [7.374, 6.95, 21.918], [7.384, 2.167, 18.233], [6.343, 6.378, 16.02], [1.102, 10.33, 18.065], [6.435, 10.424, 18.05], [7.891, 2.481, 16.377], [0.791, 3.512, 18.005], [9.67, 3.493, 14.647], [3.644, 8.653, 19.679], [4.776, 8.531, 13.333], [10.142, 1.122, 11.341], [8.243, 3.74, 19.014], [3.907, 7.131, 12.518], [2.293, 1.62, 17.495], [2.845, 6.822, 15.157], [0.597, 4.368, 14.119], [7.253, 2.814, 13.872], [7.683, 8.117, 10.176], [4.594, 2.007, 12.763], [10.462, 7.183, 13.858], [1.142, 9.705, 15.153], [7.572, 4.976, 15.478], [2.3, 8.575, 16.192], [6.408, 1.062, 13.18], [5.344, 9.813, 16.072], [1.752, 0.794, 12.876], [9.096, 1.36, 18.93]]}, "structure_after_r2SCAN": {"cell_angstrom": [10.5, 10.5, 29.0], "elements": "Si O Si Si Si O O O O Si O O Si O O O O O Si O O Si O O Si Si O Si O Si O O O O Si O O Si O Si O O O Si Si O Si Si Si O Si O O O Si O O O O O O O O Si O O O O O Si O O Hf O Hf O O O O O O Hf O O O Hf Hf O Hf O O Hf Hf Hf O O Hf O Hf O O Hf Hf Hf O Hf O O O Hf O O Hf Hf Hf O O O O O O Hf O O Hf O O O O O O O O O O Hf O O Hf Hf O O O O O O Ga O O O Gd Gd Ga O O O Ga Ga O O Gd Gd O O", "tags": "00001001110001000001110011011001110110111000011011000011100110111100100022121212221221212222211121112112212222112212212112211122222111111211111111111111111111111111", "positions_angstrom": [[8.664, 9.329, 6.265], [10.185, 8.838, 6.204], [7.684, 6.596, 6.118], [7.259, 2.282, 8.544], [8.573, 8.952, 15.099], [2.057, 10.131, 6.186], [5.978, 1.662, 7.75], [2.395, 5.631, 11.051], [4.607, 10.066, 14.04], [2.753, 2.36, 9.148], [9.453, 3.037, 5.271], [3.985, 9.291, 7.661], [4.941, 5.082, 6.291], [9.733, 9.729, 9.675], [10.035, 4.465, 7.52], [1.264, 8.725, 8.25], [8.048, 9.364, 7.785], [1.68, 3.224, 8.317], [7.469, 8.053, 8.584], [8.889, 7.793, 13.986], [3.58, 7.557, 9.831], [1.278, 0.822, 11.373], [6.226, 5.941, 5.775], [8.746, 0.332, 5.654], [5.188, 4.389, 9.268], [3.789, 6.424, 11.022], [8.416, 2.32, 7.428], [6.715, 9.041, 11.01], [4.09, 3.214, 9.408], [5.539, 1.998, 6.204], [4.389, 0.881, 5.934], [0.205, 5.715, 12.506], [0.501, 7.501, 10.51], [7.722, 10.314, 11.423], [3.386, 0.126, 6.975], [2.072, 1.957, 10.538], [0.277, 4.952, 9.896], [2.026, 5.938, 6.138], [6.398, 8.4, 12.408], [8.263, 3.33, 15.042], [6.667, 3.67, 9.196], [6.88, 1.986, 5.281], [7.811, 8.13, 5.516], [4.512, 8.522, 8.962], [0.859, 4.606, 8.434], [4.002, 9.991, 17.706], [4.79, 3.425, 16.543], [1.22, 8.806, 6.628], [0.812, 5.984, 11.017], [4.992, 5.438, 10.513], [9.922, 4.499, 5.891], [8.8, 5.603, 5.496], [1.813, 5.718, 7.739], [5.887, 7.891, 8.444], [8.962, 0.414, 10.48], [0.888, 5.847, 15.042], [7.416, 10.05, 14.742], [4.932, 5.23, 7.895], [3.539, 5.602, 5.673], [1.6, 9.898, 10.627], [3.524, 3.621, 17.581], [0.9, 5.006, 5.375], [5.343, 9.468, 10.181], [0.663, 8.924, 9.747], [8.017, 1.45, 9.686], [7.679, 8.09, 16.282], [4.967, 3.49, 5.98], [1.839, 7.519, 5.885], [9.986, 9.486, 15.681], [8.409, 1.913, 5.857], [7.998, 6.759, 7.732], [3.024, 1.074, 8.219], [6.528, 4.959, 22.112], [7.64, 3.209, 21.822], [5.086, 10.278, 19.422], [10.362, 10.207, 21.624], [4.99, 4.858, 15.792], [7.971, 1.46, 23.636], [2.147, 0.637, 15.485], [5.162, 1.456, 23.588], [10.36, 3.202, 21.62], [3.864, 10.206, 23.211], [1.496, 8.227, 13.851], [2.392, 10.206, 21.819], [7.642, 10.211, 21.822], [2.503, 8.376, 18.19], [1.277, 1.456, 22.101], [6.08, 4.952, 19.996], [1.278, 8.456, 22.104], [2.72, 8.457, 23.633], [2.719, 1.459, 23.627], [9.116, 3.206, 23.209], [1.278, 4.955, 22.102], [10.289, 3.023, 19.48], [1.094, 1.468, 20.027], [5.234, 7.499, 14.987], [6.529, 8.46, 22.11], [6.063, 6.847, 17.804], [10.235, 6.878, 19.523], [8.606, 6.483, 18.599], [5.112, 10.209, 21.628], [4.884, 6.567, 19.495], [2.14, 4.996, 18.391], [9.116, 10.209, 23.211], [7.973, 4.957, 23.638], [3.154, 1.747, 13.964], [10.414, 1.457, 23.58], [5.163, 4.958, 23.586], [2.391, 6.706, 21.82], [6.526, 1.46, 22.111], [6.366, 1.57, 19.937], [2.363, 3.58, 14.082], [3.865, 6.705, 23.212], [3.862, 3.206, 23.211], [10.594, 10.24, 19.523], [10.359, 6.705, 21.62], [5.162, 8.456, 23.583], [3.5, 6.493, 17.831], [2.719, 4.956, 23.632], [4.451, 2.072, 15.721], [5.902, 3.105, 17.723], [9.118, 6.707, 23.212], [7.972, 8.463, 23.637], [1.051, 6.734, 18.046], [4.884, 3.27, 19.578], [3.533, 4.886, 19.836], [5.111, 6.707, 21.627], [10.414, 4.954, 23.577], [5.111, 3.207, 21.628], [2.391, 3.208, 21.815], [10.414, 8.452, 23.58], [9.225, 8.779, 19.365], [1.171, 8.428, 19.996], [6.375, 8.37, 19.972], [3.906, 1.483, 19.375], [7.609, 8.182, 18.4], [0.729, 4.963, 19.94], [7.64, 6.71, 21.827], [7.641, 1.932, 18.172], [6.521, 6.221, 15.964], [1.301, 10.042, 17.98], [6.664, 10.224, 18.007], [8.139, 2.335, 16.335], [1.027, 3.315, 17.944], [9.775, 3.324, 14.472], [3.909, 8.416, 19.64], [4.876, 8.399, 13.323], [10.146, 1.135, 11.301], [8.486, 3.485, 18.993], [3.923, 7.027, 12.536], [2.474, 1.41, 17.549], [2.977, 6.596, 15.039], [0.701, 4.272, 14.088], [7.268, 2.786, 13.908], [7.718, 8.077, 10.161], [4.594, 1.902, 12.716], [10.554, 7.093, 13.855], [1.308, 9.528, 15.22], [7.817, 4.869, 15.498], [2.569, 8.381, 16.155], [6.456, 1.023, 13.173], [5.463, 9.625, 16.042], [1.746, 0.819, 12.876], [9.365, 1.127, 18.822]]}, "run_times": ["melt and quench of 2 cells with the learned potential PET-MAD, 64 runs (164 atoms): 2,057 to 6,006 s each on 4 vCPUs (AMD EPYC, Intel Xeon).", "r²SCAN relaxation in VASP, 128 runs (164 atoms): 803 to 10,857 s each on 16 vCPUs (AMD EPYC, Intel Xeon).", "HSE06 single point in VASP, 4 runs (164 atoms): 1,574 to 2,315 s each on 16 vCPUs (AMD EPYC, Intel Xeon)."]}